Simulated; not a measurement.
{"material": "amorphous Ge₀.₉La₀.₁O₁.₄₂N₀.₃₅ on GaN", "family": "amorphous insulators on GaN and silicon carbide", "design": {"channel": "GaN", "host": "Ge", "guest": "La", "share": 0.1, "nitrogen": 0.2}, "what": "one periodic stack of amorphous Ge₀.₉La₀.₁O₁.₄₂N₀.₃₅ and GaN(0001), with two interfaces", "formula": "Ga120La4Ge37H18N136O65", "method": "Quenched from the melt with the learned potential PET-MAD, and partly relaxed in r²SCAN with the channel's inner planes held. The barriers use this stack's line-up, HSE06 edges for the channel, and dielectric-dependent PBE0 edges for the vibrating glass. The channel is two mirrored halves, whose backs are capped with hydrogen and face each other across a gap.", "check_against_measurements": {"summary": "Barriers for holes were compared with 18 photoemission values from three groups, mostly of simple oxides on GaN. A change of insulator within one group's values was 0.63 eV off, against 1.03 eV for predicting no change, but among the metal oxides alone it was hardly better than predicting no change. Barriers for electrons failed the same check (1.6 eV off, no better than no change), and oxynitrides, the interface's own dipole and the other properties are unchecked.", "properties": {"barrier for holes": {"bar": "missed, with an error in a change of 0.63 eV, where 0.5 was allowed and predicting no change gives 1.03", "least_change_taken_as_resolved": "0.65 eV"}}, "failed": {"barrier for electrons": "an error in a change of 1.63 eV, against a bar of 0.50 and 1.60 for predicting no change"}}, "known_limit": "Against 12 measured cases on GaN and SiC, ten of this method's conduction edges were within about 0.8 eV, as often high as low. MgO's was about 3 eV too low, and that of an oxide of Al and Ti 1.5 eV too high. So a change in the barrier for electrons between insulators was no better than predicting none.", "caveats": ["By our own rule, a cell is partly crystallised if its cations' strongest Bragg peak is over half a perfect crystal's. Glassy ones have 0.15 to 0.4 of it, and some lie between.", "The hybrid's gaps of these glasses can miss those of real films by about 2 eV either way. Silica's is 9.9 eV against a measured 8.9 (Afanas'ev and Stesmans, 2000), and MgO's barriers on GaN are 2.3 eV for holes and 0.1 for electrons, against a measured 1.2 and 2.8 (Supardan and colleagues, 2019)."], "quench_ps": 14.1, "partly_crystallised": false, "strongest_bragg_peak_of_the_cations": 0.193, "barriers_ev": {"electrons": 0.555, "holes": 1.318}, "r2scan_gap_at_one_k_point_ev": 2.246, "largest_force_left_ev_angstrom": 0.065, "structure_from_learned_potential": {"lattice_angstrom": [[9.567, 5.524, 0.0], [-9.567, 5.524, 0.0], [0.0, 0.0, 46.836]], "sites_fractional": [["Ga", 0.9996, 0.5013, 0.597], ["Ga", 0.1727, 0.8343, 0.5999], ["Ga", 0.0022, 0.9987, 0.6005], ["Ga", 0.1653, 0.3313, 0.5971], ["Ga", 0.3326, 0.6638, 0.5989], ["Ga", 0.3354, 0.1699, 0.6007], ["Ga", 0.4975, 0.4968, 0.5997], ["Ga", 0.6668, 0.8291, 0.6007], ["Ga", 0.5006, 0.9979, 0.5975], ["Ga", 0.6674, 0.3331, 0.5965], ["Ga", 0.8345, 0.665, 0.5997], ["Ga", 0.8344, 0.1645, 0.5965], ["N", 0.1677, 0.6672, 0.5849], ["N", 0.3357, 0.0037, 0.5858], ["N", 0.1691, 0.166, 0.5852], ["N", 0.3332, 0.4985, 0.585], ["N", 0.5014, 0.8309, 0.5856], ["N", 0.5004, 0.3324, 0.5852], ["N", 0.6664, 0.6636, 0.5855], ["N", 0.8327, 0.9967, 0.586], ["N", 0.6677, 0.1658, 0.5844], ["N", 0.8325, 0.4996, 0.5841], ["N", 0.003, 0.8299, 0.5862], ["N", 0.9982, 0.3324, 0.5839], ["Ga", 0.1672, 0.6675, 0.5435], ["Ga", 0.3331, 0.0009, 0.544], ["Ga", 0.167, 0.166, 0.5439], ["Ga", 0.3337, 0.5001, 0.5436], ["Ga", 0.5007, 0.8326, 0.5439], ["Ga", 0.4992, 0.3331, 0.5437], ["Ga", 0.6667, 0.6661, 0.5442], ["Ga", 0.8332, 0.9985, 0.544], ["Ga", 0.6668, 0.1665, 0.5429], ["Ga", 0.8333, 0.5007, 0.543], ["Ga", 0.0004, 0.8326, 0.5444], ["Ga", 0.9999, 0.3334, 0.5428], ["N", 0.0, 0.5, 0.5299], ["N", 0.1667, 0.8333, 0.5299], ["N", 0.0, 0.0, 0.5299], ["N", 0.1667, 0.3333, 0.5299], ["N", 0.3333, 0.6667, 0.5299], ["N", 0.3333, 0.1667, 0.5299], ["N", 0.5, 0.5, 0.5299], ["N", 0.6667, 0.8333, 0.5299], ["N", 0.5, 0.0, 0.5299], ["N", 0.6667, 0.3333, 0.5299], ["N", 0.8333, 0.6667, 0.5299], ["N", 0.8333, 0.1667, 0.5299], ["Ga", 0.0, 0.5, 0.4882], ["Ga", 0.1667, 0.8333, 0.4882], ["Ga", 0.0, 0.0, 0.4882], ["Ga", 0.1667, 0.3333, 0.4882], ["Ga", 0.3333, 0.6667, 0.4882], ["Ga", 0.3333, 0.1667, 0.4882], ["Ga", 0.5, 0.5, 0.4882], ["Ga", 0.6667, 0.8333, 0.4882], ["Ga", 0.5, 0.0, 0.4882], ["Ga", 0.6667, 0.3333, 0.4882], ["Ga", 0.8333, 0.6667, 0.4882], ["Ga", 0.8333, 0.1667, 0.4882], ["N", 0.1667, 0.6667, 0.4745], ["N", 0.3333, 1.0, 0.4745], ["N", 0.1667, 0.1667, 0.4745], ["N", 0.3333, 0.5, 0.4745], ["N", 0.5, 0.8333, 0.4745], ["N", 0.5, 0.3333, 0.4745], ["N", 0.6667, 0.6667, 0.4745], ["N", 0.8333, 1.0, 0.4745], ["N", 0.6667, 0.1667, 0.4745], ["N", 0.8333, 0.5, 0.4745], ["N", 0.0, 0.8333, 0.4745], ["N", 1.0, 0.3333, 0.4745], ["Ga", 0.1667, 0.6667, 0.4327], ["Ga", 0.3333, 1.0, 0.4327], ["Ga", 0.1667, 0.1667, 0.4327], ["Ga", 0.3333, 0.5, 0.4327], ["Ga", 0.5, 0.8333, 0.4327], ["Ga", 0.5, 0.3333, 0.4327], ["Ga", 0.6667, 0.6667, 0.4327], ["Ga", 0.8333, 1.0, 0.4327], ["Ga", 0.6667, 0.1667, 0.4327], ["Ga", 0.8333, 0.5, 0.4327], ["Ga", 0.0, 0.8333, 0.4327], ["Ga", 1.0, 0.3333, 0.4327], ["N", 0.0, 0.5, 0.419], ["N", 0.1667, 0.8333, 0.419], ["N", 0.0, 0.0, 0.419], ["N", 0.1667, 0.3333, 0.419], ["N", 0.3333, 0.6667, 0.419], ["N", 0.3333, 0.1667, 0.419], ["N", 0.5, 0.5, 0.419], ["N", 0.6667, 0.8333, 0.419], ["N", 0.5, 0.0, 0.419], ["N", 0.6667, 0.3333, 0.419], ["N", 0.8333, 0.6667, 0.419], ["N", 0.8333, 0.1667, 0.419], ["Ga", 0.0, 0.5, 0.3773], ["Ga", 0.1667, 0.8333, 0.3773], ["Ga", 0.0, 0.0, 0.3773], ["Ga", 0.1667, 0.3333, 0.3773], ["Ga", 0.3333, 0.6667, 0.3773], ["Ga", 0.3333, 0.1667, 0.3773], ["Ga", 0.5, 0.5, 0.3773], ["Ga", 0.6667, 0.8333, 0.3773], ["Ga", 0.5, 0.0, 0.3773], ["Ga", 0.6667, 0.3333, 0.3773], ["Ga", 0.8333, 0.6667, 0.3773], ["Ga", 0.8333, 0.1667, 0.3773], ["N", 0.1667, 0.6667, 0.3636], ["N", 0.3333, 1.0, 0.3636], ["N", 0.1667, 0.1667, 0.3636], ["N", 0.3333, 0.5, 0.3636], ["N", 0.5, 0.8333, 0.3636], ["N", 0.5, 0.3333, 0.3636], ["N", 0.6667, 0.6667, 0.3636], ["N", 0.8333, 1.0, 0.3636], ["N", 0.6667, 0.1667, 0.3636], ["N", 0.8333, 0.5, 0.3636], ["N", 0.0, 0.8333, 0.3636], ["N", 1.0, 0.3333, 0.3636], ["H", 0.3333, 1.0, 0.3418], ["H", 0.1667, 0.1667, 0.3418], ["H", 0.3333, 0.5, 0.3418], ["H", 0.5, 0.8333, 0.3418], ["H", 0.6667, 0.6667, 0.3418], ["H", 0.6667, 0.1667, 0.3418], ["H", 0.8333, 0.5, 0.3418], ["H", 0.0, 0.8333, 0.3418], ["H", 1.0, 0.3333, 0.3418], ["Ga", 0.9992, 0.505, 0.9991], ["Ga", 0.1674, 0.8348, 0.0067], ["Ga", 0.0003, 0.0035, 0.0003], ["Ga", 0.1697, 0.3328, 0.9945], ["Ga", 0.3392, 0.6711, 0.9995], ["Ga", 0.3346, 0.1663, 0.0012], ["Ga", 0.4993, 0.4991, 0.9994], ["Ga", 0.6704, 0.8367, 0.0008], ["Ga", 0.5056, 0.0022, 0.0015], ["Ga", 0.6676, 0.3322, 0.0017], ["Ga", 0.8303, 0.6659, 0.0012], ["Ga", 0.8328, 0.1658, 0.9984], ["N", 0.1693, 0.6676, 0.0135], ["N", 0.3355, 0.9989, 0.0153], ["N", 0.1685, 0.1712, 0.0137], ["N", 0.3309, 0.4991, 0.0121], ["N", 0.5031, 0.8348, 0.0143], ["N", 0.5007, 0.3339, 0.014], ["N", 0.666, 0.6663, 0.0145], ["N", 0.8354, 0.0025, 0.0144], ["N", 0.6707, 0.1681, 0.0148], ["N", 0.8339, 0.5027, 0.0148], ["N", 0.9984, 0.8322, 0.0136], ["N", 0.0032, 0.337, 0.0104], ["Ga", 0.1671, 0.6649, 0.0559], ["Ga", 0.3351, 0.0014, 0.0567], ["Ga", 0.167, 0.1685, 0.0549], ["Ga", 0.3322, 0.4986, 0.0542], ["Ga", 0.5006, 0.8333, 0.0555], ["Ga", 0.5004, 0.3341, 0.0554], ["Ga", 0.6659, 0.6662, 0.0556], ["Ga", 0.8334, 0.0006, 0.0554], ["Ga", 0.6682, 0.1671, 0.0558], ["Ga", 0.8336, 0.5003, 0.0558], ["Ga", 0.9982, 0.8334, 0.0561], ["Ga", 0.001, 0.3331, 0.0536], ["N", 0.0, 0.5, 0.0691], ["N", 0.1667, 0.8333, 0.0691], ["N", 0.0, 0.0, 0.0691], ["N", 0.1667, 0.3333, 0.0691], ["N", 0.3333, 0.6667, 0.0691], ["N", 0.3333, 0.1667, 0.0691], ["N", 0.5, 0.5, 0.0691], ["N", 0.6667, 0.8333, 0.0691], ["N", 0.5, 0.0, 0.0691], ["N", 0.6667, 0.3333, 0.0691], ["N", 0.8333, 0.6667, 0.0691], ["N", 0.8333, 0.1667, 0.0691], ["Ga", 0.0, 0.5, 0.1109], ["Ga", 0.1667, 0.8333, 0.1109], ["Ga", 0.0, 0.0, 0.1109], ["Ga", 0.1667, 0.3333, 0.1109], ["Ga", 0.3333, 0.6667, 0.1109], ["Ga", 0.3333, 0.1667, 0.1109], ["Ga", 0.5, 0.5, 0.1109], ["Ga", 0.6667, 0.8333, 0.1109], ["Ga", 0.5, 0.0, 0.1109], ["Ga", 0.6667, 0.3333, 0.1109], ["Ga", 0.8333, 0.6667, 0.1109], ["Ga", 0.8333, 0.1667, 0.1109], ["N", 0.1667, 0.6667, 0.1246], ["N", 0.3333, 1.0, 0.1246], ["N", 0.1667, 0.1667, 0.1246], ["N", 0.3333, 0.5, 0.1246], ["N", 0.5, 0.8333, 0.1246], ["N", 0.5, 0.3333, 0.1246], ["N", 0.6667, 0.6667, 0.1246], ["N", 0.8333, 1.0, 0.1246], ["N", 0.6667, 0.1667, 0.1246], ["N", 0.8333, 0.5, 0.1246], ["N", 0.0, 0.8333, 0.1246], ["N", 1.0, 0.3333, 0.1246], ["Ga", 0.1667, 0.6667, 0.1664], ["Ga", 0.3333, 1.0, 0.1664], ["Ga", 0.1667, 0.1667, 0.1664], ["Ga", 0.3333, 0.5, 0.1664], ["Ga", 0.5, 0.8333, 0.1664], ["Ga", 0.5, 0.3333, 0.1664], ["Ga", 0.6667, 0.6667, 0.1664], ["Ga", 0.8333, 1.0, 0.1664], ["Ga", 0.6667, 0.1667, 0.1664], ["Ga", 0.8333, 0.5, 0.1664], ["Ga", 0.0, 0.8333, 0.1664], ["Ga", 1.0, 0.3333, 0.1664], ["N", 0.0, 0.5, 0.18], ["N", 0.1667, 0.8333, 0.18], ["N", 0.0, 0.0, 0.18], ["N", 0.1667, 0.3333, 0.18], ["N", 0.3333, 0.6667, 0.18], ["N", 0.3333, 0.1667, 0.18], ["N", 0.5, 0.5, 0.18], ["N", 0.6667, 0.8333, 0.18], ["N", 0.5, 0.0, 0.18], ["N", 0.6667, 0.3333, 0.18], ["N", 0.8333, 0.6667, 0.18], ["N", 0.8333, 0.1667, 0.18], ["Ga", 0.0, 0.5, 0.2218], ["Ga", 0.1667, 0.8333, 0.2218], ["Ga", 0.0, 0.0, 0.2218], ["Ga", 0.1667, 0.3333, 0.2218], ["Ga", 0.3333, 0.6667, 0.2218], ["Ga", 0.3333, 0.1667, 0.2218], ["Ga", 0.5, 0.5, 0.2218], ["Ga", 0.6667, 0.8333, 0.2218], ["Ga", 0.5, 0.0, 0.2218], ["Ga", 0.6667, 0.3333, 0.2218], ["Ga", 0.8333, 0.6667, 0.2218], ["Ga", 0.8333, 0.1667, 0.2218], ["N", 0.1667, 0.6667, 0.2355], ["N", 0.3333, 1.0, 0.2355], ["N", 0.1667, 0.1667, 0.2355], ["N", 0.3333, 0.5, 0.2355], ["N", 0.5, 0.8333, 0.2355], ["N", 0.5, 0.3333, 0.2355], ["N", 0.6667, 0.6667, 0.2355], ["N", 0.8333, 1.0, 0.2355], ["N", 0.6667, 0.1667, 0.2355], ["N", 0.8333, 0.5, 0.2355], ["N", 0.0, 0.8333, 0.2355], ["N", 1.0, 0.3333, 0.2355], ["H", 0.3333, 1.0, 0.2573], ["H", 0.1667, 0.1667, 0.2573], ["H", 0.3333, 0.5, 0.2573], ["H", 0.5, 0.8333, 0.2573], ["H", 0.6667, 0.6667, 0.2573], ["H", 0.6667, 0.1667, 0.2573], ["H", 0.8333, 0.5, 0.2573], ["H", 0.0, 0.8333, 0.2573], ["H", 1.0, 0.3333, 0.2573], ["Ge", 0.9358, 0.7577, 0.8259], ["Ge", 0.5163, 0.1898, 0.7035], ["O", 0.2603, 0.284, 0.6822], ["O", 0.3014, 0.542, 0.7084], ["Ge", 0.8216, 0.4959, 0.9485], ["Ge", 0.01, 0.9262, 0.746], ["O", 0.1287, 0.0625, 0.7687], ["O", 0.8636, 0.6727, 0.7212], ["O", 0.0175, 0.999, 0.9623], ["Ge", 0.9907, 0.4887, 0.8301], ["O", 0.7435, 0.1783, 0.9018], ["Ge", 0.65, 0.669, 0.9475], ["O", 0.3437, 0.4209, 0.8294], ["O", 0.6833, 0.8241, 0.9623], ["N", 0.1399, 0.1382, 0.8502], ["O", 0.4129, 0.8038, 0.6896], ["O", 0.1572, 0.6964, 0.6857], ["O", 0.3467, 0.681, 0.9608], ["Ge", 0.6932, 0.5218, 0.7091], ["O", 0.5709, 0.6962, 0.8554], ["Ge", 0.7026, 0.5403, 0.7773], ["O", 0.0512, 0.4827, 0.7931], ["O", 0.5138, 0.0166, 0.963], ["O", 0.5808, 0.4122, 0.8001], ["O", 0.357, 0.0515, 0.6969], ["O", 0.7331, 0.1754, 0.784], ["O", 0.5623, 0.732, 0.7738], ["O", 0.0066, 0.2082, 0.7869], ["O", 0.1164, 0.2763, 0.7332], ["Ge", 0.9323, 0.4086, 0.7101], ["O", 0.1351, 0.3261, 0.6355], ["O", 0.5024, 0.1796, 0.9154], ["N", 0.9813, 0.4872, 0.6374], ["O", 0.8771, 0.3041, 0.8262], ["N", 0.4986, 0.4982, 0.6403], ["Ge", 0.7775, 0.3426, 0.8905], ["O", 0.916, 0.0658, 0.9083], ["N", 0.179, 0.3034, 0.953], ["O", 0.1202, 0.8759, 0.8194], ["N", 0.2843, 0.8883, 0.9282], ["Ge", 0.1698, 0.1273, 0.946], ["O", 0.1624, 0.5896, 0.8455], ["O", 0.6464, 0.6886, 0.9105], ["Ge", 0.3287, 0.7486, 0.9293], ["O", 0.0581, 0.5604, 0.7317], ["O", 0.8329, 0.1838, 0.6389], ["Ge", 0.5844, 0.777, 0.8895], ["O", 0.4756, 0.8249, 0.9057], ["O", 0.5786, 0.2126, 0.7393], ["O", 0.3164, 0.3516, 0.7748], ["O", 0.4321, 0.3343, 0.8752], ["Ge", 0.1126, 0.6005, 0.8819], ["Ge", 0.0658, 0.1155, 0.8873], ["Ge", 0.0036, 0.3455, 0.6496], ["O", 0.4542, 0.8947, 0.8138], ["O", 0.0649, 0.8066, 0.7589], ["Ge", 0.7467, 0.8406, 0.847], ["N", 0.0234, 0.3483, 0.6877], ["N", 0.1618, 0.315, 0.889], ["O", 0.3245, 0.6618, 0.6377], ["N", 0.7935, 0.7067, 0.7975], ["Ge", 0.2068, 0.9212, 0.8973], ["O", 0.6959, 0.3409, 0.9633], ["O", 0.531, 0.009, 0.6366], ["Ge", 0.22, 0.0377, 0.8368], ["O", 0.3587, 0.1658, 0.8152], ["N", 0.8172, 0.4554, 0.692], ["Ge", 0.8369, 0.4936, 0.6537], ["O", 0.6186, 0.5273, 0.744], ["O", 0.7029, 0.9418, 0.8708], ["O", 0.0276, 0.9728, 0.7116], ["O", 0.356, 0.1936, 0.6405], ["O", 0.8382, 0.5056, 0.768], ["N", 0.3225, 0.1365, 0.9622], ["Ge", 0.1448, 0.2256, 0.7657], ["Ge", 0.2778, 0.3213, 0.861], ["O", 0.8686, 0.2953, 0.7405], ["Ge", 0.6933, 0.1521, 0.7467], ["Ge", 0.1861, 0.3639, 0.7015], ["Ge", 0.6647, 0.1578, 0.6512], ["O", 0.9088, 0.5872, 0.8281], ["N", 0.8987, 0.8367, 0.8551], ["Ge", 0.411, 0.062, 0.9436], ["O", 0.018, 0.994, 0.6378], ["N", 0.2125, 0.5837, 0.9102], ["Ge", 0.6615, 0.6495, 0.652], ["O", 0.8375, 0.8996, 0.7541], ["N", 0.8121, 0.6321, 0.6405], ["La", 0.1523, 0.9955, 0.6716], ["O", 0.7875, 0.4769, 0.9117], ["O", 0.5111, 0.5161, 0.9603], ["N", 0.5373, 0.3582, 0.6926], ["O", 0.9774, 0.3498, 0.9258], ["Ge", 0.4232, 0.3454, 0.6625], ["O", 0.9427, 0.4508, 0.8723], ["O", 0.9894, 0.5594, 0.962], ["Ge", 0.157, 0.3991, 0.9227], ["Ge", 0.4619, 0.1959, 0.8807], ["La", 0.3448, 0.6933, 0.7952], ["Ge", 0.4019, 0.3358, 0.8049], ["Ge", 0.962, 0.6398, 0.7454], ["O", 0.6552, 0.9928, 0.7351], ["Ge", 0.9183, 0.3009, 0.7882], ["O", 0.0942, 0.7495, 0.8836], ["O", 0.339, 0.7401, 0.7461], ["O", 0.6516, 0.1591, 0.6878], ["Ge", 0.7362, 0.8244, 0.7848], ["La", 0.6295, 0.0677, 0.8332], ["O", 0.6817, 0.3208, 0.6377], ["Ge", 0.8593, 0.1681, 0.9268], ["O", 0.6731, 0.8027, 0.6396], ["O", 0.6578, 0.6469, 0.6903], ["N", 0.1595, 0.0524, 0.9093], ["O", 0.8071, 0.118, 0.9609], ["Ge", 0.2973, 0.7718, 0.6591], ["O", 0.798, 0.6432, 0.9592], ["O", 0.6358, 0.2698, 0.8648], ["N", 0.3291, 0.0217, 0.8662], ["Ge", 0.2587, 0.6805, 0.7133], ["O", 0.2256, 0.8563, 0.6389], ["O", 0.7459, 0.9301, 0.8144], ["La", 0.5734, 0.7748, 0.7224]]}, "structure_after_r2scan": {"lattice_angstrom": [[9.567, 5.524, 0.0], [-9.567, 5.524, 0.0], [0.0, 0.0, 46.836]], "sites_fractional": [["Ga", 0.9984, 0.502, 0.5972], ["Ga", 0.1716, 0.8345, 0.6001], ["Ga", 0.0012, 0.9993, 0.6004], ["Ga", 0.1642, 0.3318, 0.5973], ["Ga", 0.3317, 0.6644, 0.5991], ["Ga", 0.3346, 0.1707, 0.6005], ["Ga", 0.4963, 0.4975, 0.5997], ["Ga", 0.6662, 0.8298, 0.6006], ["Ga", 0.4998, 0.9983, 0.5976], ["Ga", 0.6665, 0.3335, 0.5965], ["Ga", 0.8332, 0.6652, 0.5997], ["Ga", 0.8335, 0.165, 0.5966], ["N", 0.1669, 0.6678, 0.585], ["N", 0.3348, 0.0039, 0.586], ["N", 0.1684, 0.1669, 0.5853], ["N", 0.3321, 0.4992, 0.5851], ["N", 0.5005, 0.8313, 0.5857], ["N", 0.5, 0.3334, 0.5853], ["N", 0.6656, 0.6642, 0.5855], ["N", 0.8318, 0.9975, 0.586], ["N", 0.6672, 0.1664, 0.5845], ["N", 0.8315, 0.5001, 0.5842], ["N", 0.0022, 0.8305, 0.5863], ["N", 0.9972, 0.3331, 0.5841], ["Ga", 0.1671, 0.6676, 0.5436], ["Ga", 0.333, 0.0009, 0.544], ["Ga", 0.167, 0.1663, 0.5439], ["Ga", 0.3336, 0.5003, 0.5437], ["Ga", 0.5005, 0.8326, 0.544], ["Ga", 0.4992, 0.3334, 0.5437], ["Ga", 0.6666, 0.6663, 0.5441], ["Ga", 0.8331, 0.9987, 0.544], ["Ga", 0.6667, 0.1666, 0.5429], ["Ga", 0.8333, 0.5009, 0.5431], ["Ga", 0.0004, 0.8327, 0.5445], ["Ga", 0.9999, 0.3336, 0.5429], ["N", 0.0, 0.5, 0.5299], ["N", 0.1667, 0.8333, 0.5299], ["N", 0.0, 0.0, 0.5299], ["N", 0.1667, 0.3333, 0.5299], ["N", 0.3333, 0.6667, 0.5299], ["N", 0.3333, 0.1667, 0.5299], ["N", 0.5, 0.5, 0.5299], ["N", 0.6667, 0.8333, 0.5299], ["N", 0.5, 0.0, 0.5299], ["N", 0.6667, 0.3333, 0.5299], ["N", 0.8333, 0.6667, 0.5299], ["N", 0.8333, 0.1667, 0.5299], ["Ga", 0.0, 0.5, 0.4882], ["Ga", 0.1667, 0.8333, 0.4882], ["Ga", 0.0, 0.0, 0.4882], ["Ga", 0.1667, 0.3333, 0.4882], ["Ga", 0.3333, 0.6667, 0.4882], ["Ga", 0.3333, 0.1667, 0.4882], ["Ga", 0.5, 0.5, 0.4882], ["Ga", 0.6667, 0.8333, 0.4882], ["Ga", 0.5, 0.0, 0.4882], ["Ga", 0.6667, 0.3333, 0.4882], ["Ga", 0.8333, 0.6667, 0.4882], ["Ga", 0.8333, 0.1667, 0.4882], ["N", 0.1667, 0.6667, 0.4745], ["N", 0.3333, 1.0, 0.4745], ["N", 0.1667, 0.1667, 0.4745], ["N", 0.3333, 0.5, 0.4745], ["N", 0.5, 0.8333, 0.4745], ["N", 0.5, 0.3333, 0.4745], ["N", 0.6667, 0.6667, 0.4745], ["N", 0.8333, 1.0, 0.4745], ["N", 0.6667, 0.1667, 0.4745], ["N", 0.8333, 0.5, 0.4745], ["N", 0.0, 0.8333, 0.4745], ["N", 1.0, 0.3333, 0.4745], ["Ga", 0.1667, 0.6667, 0.4327], ["Ga", 0.3333, 1.0, 0.4327], ["Ga", 0.1667, 0.1667, 0.4327], ["Ga", 0.3333, 0.5, 0.4327], ["Ga", 0.5, 0.8333, 0.4327], ["Ga", 0.5, 0.3333, 0.4327], ["Ga", 0.6667, 0.6667, 0.4327], ["Ga", 0.8333, 1.0, 0.4327], ["Ga", 0.6667, 0.1667, 0.4327], ["Ga", 0.8333, 0.5, 0.4327], ["Ga", 0.0, 0.8333, 0.4327], ["Ga", 1.0, 0.3333, 0.4327], ["N", 0.0, 0.5, 0.419], ["N", 0.1667, 0.8333, 0.419], ["N", 0.0, 0.0, 0.419], ["N", 0.1667, 0.3333, 0.419], ["N", 0.3333, 0.6667, 0.419], ["N", 0.3333, 0.1667, 0.419], ["N", 0.5, 0.5, 0.419], ["N", 0.6667, 0.8333, 0.419], ["N", 0.5, 0.0, 0.419], ["N", 0.6667, 0.3333, 0.419], ["N", 0.8333, 0.6667, 0.419], ["N", 0.8333, 0.1667, 0.419], ["Ga", 0.0, 0.5, 0.3773], ["Ga", 0.1667, 0.8333, 0.3773], ["Ga", 0.0, 0.0, 0.3773], ["Ga", 0.1667, 0.3333, 0.3773], ["Ga", 0.3333, 0.6667, 0.3773], ["Ga", 0.3333, 0.1667, 0.3773], ["Ga", 0.5, 0.5, 0.3773], ["Ga", 0.6667, 0.8333, 0.3773], ["Ga", 0.5, 0.0, 0.3773], ["Ga", 0.6667, 0.3333, 0.3773], ["Ga", 0.8333, 0.6667, 0.3773], ["Ga", 0.8333, 0.1667, 0.3773], ["N", 0.1667, 0.6667, 0.3636], ["N", 0.3333, 1.0, 0.3636], ["N", 0.1667, 0.1667, 0.3636], ["N", 0.3333, 0.5, 0.3636], ["N", 0.5, 0.8333, 0.3636], ["N", 0.5, 0.3333, 0.3636], ["N", 0.6667, 0.6667, 0.3636], ["N", 0.8333, 1.0, 0.3636], ["N", 0.6667, 0.1667, 0.3636], ["N", 0.8333, 0.5, 0.3636], ["N", 0.0, 0.8333, 0.3636], ["N", 1.0, 0.3333, 0.3636], ["H", 0.3333, 1.0, 0.3418], ["H", 0.1667, 0.1667, 0.3418], ["H", 0.3333, 0.5, 0.3418], ["H", 0.5, 0.8333, 0.3418], ["H", 0.6667, 0.6667, 0.3418], ["H", 0.6667, 0.1667, 0.3418], ["H", 0.8333, 0.5, 0.3418], ["H", 0.0, 0.8333, 0.3418], ["H", 1.0, 0.3333, 0.3418], ["Ga", 0.9985, 0.5049, 0.9991], ["Ga", 0.1673, 0.8347, 0.0062], ["Ga", 0.9992, 0.0029, 0.0008], ["Ga", 0.1686, 0.332, 0.9945], ["Ga", 0.3375, 0.6699, 0.9997], ["Ga", 0.3331, 0.1656, 0.0012], ["Ga", 0.4983, 0.4984, 0.9995], ["Ga", 0.6693, 0.8361, 0.0006], ["Ga", 0.5045, 0.0016, 0.0015], ["Ga", 0.6669, 0.3317, 0.0017], ["Ga", 0.8295, 0.6657, 0.0011], ["Ga", 0.8318, 0.1649, 0.9984], ["N", 0.1682, 0.6673, 0.0136], ["N", 0.335, 0.999, 0.0153], ["N", 0.1677, 0.171, 0.0138], ["N", 0.3301, 0.4983, 0.0122], ["N", 0.5019, 0.8339, 0.0141], ["N", 0.4999, 0.3332, 0.0139], ["N", 0.6655, 0.666, 0.0144], ["N", 0.8339, 0.0017, 0.0145], ["N", 0.6698, 0.1676, 0.0147], ["N", 0.8333, 0.5025, 0.0148], ["N", 0.998, 0.832, 0.0136], ["N", 0.0021, 0.3364, 0.0103], ["Ga", 0.1669, 0.6652, 0.0558], ["Ga", 0.335, 0.0013, 0.0566], ["Ga", 0.1669, 0.1686, 0.055], ["Ga", 0.332, 0.4984, 0.0542], ["Ga", 0.5004, 0.8332, 0.0555], ["Ga", 0.5003, 0.334, 0.0554], ["Ga", 0.6659, 0.6663, 0.0556], ["Ga", 0.8329, 0.0005, 0.0555], ["Ga", 0.6679, 0.167, 0.0557], ["Ga", 0.8334, 0.5003, 0.0558], ["Ga", 0.9982, 0.8332, 0.0561], ["Ga", 0.0009, 0.3332, 0.0536], ["N", 0.0, 0.5, 0.0691], ["N", 0.1667, 0.8333, 0.0691], ["N", 0.0, 0.0, 0.0691], ["N", 0.1667, 0.3333, 0.0691], ["N", 0.3333, 0.6667, 0.0691], ["N", 0.3333, 0.1667, 0.0691], ["N", 0.5, 0.5, 0.0691], ["N", 0.6667, 0.8333, 0.0691], ["N", 0.5, 0.0, 0.0691], ["N", 0.6667, 0.3333, 0.0691], ["N", 0.8333, 0.6667, 0.0691], ["N", 0.8333, 0.1667, 0.0691], ["Ga", 0.0, 0.5, 0.1109], ["Ga", 0.1667, 0.8333, 0.1109], ["Ga", 0.0, 0.0, 0.1109], ["Ga", 0.1667, 0.3333, 0.1109], ["Ga", 0.3333, 0.6667, 0.1109], ["Ga", 0.3333, 0.1667, 0.1109], ["Ga", 0.5, 0.5, 0.1109], ["Ga", 0.6667, 0.8333, 0.1109], ["Ga", 0.5, 0.0, 0.1109], ["Ga", 0.6667, 0.3333, 0.1109], ["Ga", 0.8333, 0.6667, 0.1109], ["Ga", 0.8333, 0.1667, 0.1109], ["N", 0.1667, 0.6667, 0.1246], ["N", 0.3333, 1.0, 0.1246], ["N", 0.1667, 0.1667, 0.1246], ["N", 0.3333, 0.5, 0.1246], ["N", 0.5, 0.8333, 0.1246], ["N", 0.5, 0.3333, 0.1246], ["N", 0.6667, 0.6667, 0.1246], ["N", 0.8333, 1.0, 0.1246], ["N", 0.6667, 0.1667, 0.1246], ["N", 0.8333, 0.5, 0.1246], ["N", 0.0, 0.8333, 0.1246], ["N", 1.0, 0.3333, 0.1246], ["Ga", 0.1667, 0.6667, 0.1664], ["Ga", 0.3333, 1.0, 0.1664], ["Ga", 0.1667, 0.1667, 0.1664], ["Ga", 0.3333, 0.5, 0.1664], ["Ga", 0.5, 0.8333, 0.1664], ["Ga", 0.5, 0.3333, 0.1664], ["Ga", 0.6667, 0.6667, 0.1664], ["Ga", 0.8333, 1.0, 0.1664], ["Ga", 0.6667, 0.1667, 0.1664], ["Ga", 0.8333, 0.5, 0.1664], ["Ga", 0.0, 0.8333, 0.1664], ["Ga", 1.0, 0.3333, 0.1664], ["N", 0.0, 0.5, 0.18], ["N", 0.1667, 0.8333, 0.18], ["N", 0.0, 0.0, 0.18], ["N", 0.1667, 0.3333, 0.18], ["N", 0.3333, 0.6667, 0.18], ["N", 0.3333, 0.1667, 0.18], ["N", 0.5, 0.5, 0.18], ["N", 0.6667, 0.8333, 0.18], ["N", 0.5, 0.0, 0.18], ["N", 0.6667, 0.3333, 0.18], ["N", 0.8333, 0.6667, 0.18], ["N", 0.8333, 0.1667, 0.18], ["Ga", 0.0, 0.5, 0.2218], ["Ga", 0.1667, 0.8333, 0.2218], ["Ga", 0.0, 0.0, 0.2218], ["Ga", 0.1667, 0.3333, 0.2218], ["Ga", 0.3333, 0.6667, 0.2218], ["Ga", 0.3333, 0.1667, 0.2218], ["Ga", 0.5, 0.5, 0.2218], ["Ga", 0.6667, 0.8333, 0.2218], ["Ga", 0.5, 0.0, 0.2218], ["Ga", 0.6667, 0.3333, 0.2218], ["Ga", 0.8333, 0.6667, 0.2218], ["Ga", 0.8333, 0.1667, 0.2218], ["N", 0.1667, 0.6667, 0.2355], ["N", 0.3333, 1.0, 0.2355], ["N", 0.1667, 0.1667, 0.2355], ["N", 0.3333, 0.5, 0.2355], ["N", 0.5, 0.8333, 0.2355], ["N", 0.5, 0.3333, 0.2355], ["N", 0.6667, 0.6667, 0.2355], ["N", 0.8333, 1.0, 0.2355], ["N", 0.6667, 0.1667, 0.2355], ["N", 0.8333, 0.5, 0.2355], ["N", 0.0, 0.8333, 0.2355], ["N", 1.0, 0.3333, 0.2355], ["H", 0.3333, 1.0, 0.2573], ["H", 0.1667, 0.1667, 0.2573], ["H", 0.3333, 0.5, 0.2573], ["H", 0.5, 0.8333, 0.2573], ["H", 0.6667, 0.6667, 0.2573], ["H", 0.6667, 0.1667, 0.2573], ["H", 0.8333, 0.5, 0.2573], ["H", 0.0, 0.8333, 0.2573], ["H", 1.0, 0.3333, 0.2573], ["Ge", 0.9218, 0.7484, 0.8262], ["Ge", 0.5108, 0.1887, 0.7029], ["O", 0.2556, 0.2845, 0.6824], ["O", 0.291, 0.5364, 0.7109], ["Ge", 0.8192, 0.4951, 0.9484], ["Ge", 0.9971, 0.9139, 0.747], ["O", 0.1093, 0.0505, 0.7704], ["O", 0.8522, 0.6654, 0.7233], ["O", 0.009, 0.999, 0.9627], ["Ge", 0.9811, 0.4844, 0.8296], ["O", 0.7363, 0.1756, 0.9021], ["Ge", 0.6455, 0.6652, 0.9474], ["O", 0.3299, 0.4107, 0.829], ["O", 0.674, 0.8189, 0.9621], ["N", 0.1273, 0.129, 0.8506], ["O", 0.4028, 0.7967, 0.6902], ["O", 0.1475, 0.6878, 0.6859], ["O", 0.3317, 0.6691, 0.9609], ["Ge", 0.685, 0.5187, 0.7094], ["O", 0.5561, 0.691, 0.8558], ["Ge", 0.6883, 0.5311, 0.7775], ["O", 0.0425, 0.484, 0.7926], ["O", 0.5051, 0.0094, 0.963], ["O", 0.5669, 0.4029, 0.8003], ["O", 0.3535, 0.049, 0.6956], ["O", 0.7232, 0.1706, 0.7837], ["O", 0.5504, 0.7289, 0.7744], ["O", 0.9993, 0.2108, 0.7869], ["O", 0.1033, 0.2599, 0.7324], ["Ge", 0.9241, 0.4053, 0.7102], ["O", 0.1342, 0.3291, 0.6357], ["O", 0.4918, 0.1729, 0.9155], ["N", 0.9783, 0.4879, 0.6377], ["O", 0.8687, 0.3016, 0.8251], ["N", 0.4954, 0.4998, 0.6404], ["Ge", 0.7681, 0.3389, 0.8907], ["O", 0.9064, 0.061, 0.9087], ["N", 0.1741, 0.3005, 0.9529], ["O", 0.1073, 0.8653, 0.8202], ["N", 0.2734, 0.8808, 0.9287], ["Ge", 0.1624, 0.1232, 0.9461], ["O", 0.1521, 0.5857, 0.8454], ["O", 0.639, 0.6832, 0.9104], ["Ge", 0.3179, 0.7413, 0.9296], ["O", 0.0479, 0.5544, 0.7325], ["O", 0.8312, 0.1848, 0.639], ["Ge", 0.5758, 0.7731, 0.8901], ["O", 0.4696, 0.8204, 0.9075], ["O", 0.5709, 0.2101, 0.7389], ["O", 0.3047, 0.3381, 0.7741], ["O", 0.4197, 0.3263, 0.875], ["Ge", 0.1019, 0.5942, 0.8818], ["Ge", 0.0554, 0.1082, 0.8876], ["Ge", 0.0017, 0.3467, 0.6498], ["O", 0.4478, 0.8956, 0.8151], ["O", 0.0511, 0.7955, 0.7611], ["Ge", 0.734, 0.8322, 0.8472], ["N", 0.0179, 0.347, 0.688], ["N", 0.1515, 0.3075, 0.8892], ["O", 0.3195, 0.6619, 0.6378], ["N", 0.7795, 0.6975, 0.7976], ["Ge", 0.196, 0.9141, 0.8978], ["O", 0.6927, 0.3406, 0.9632], ["O", 0.5288, 0.0107, 0.6367], ["Ge", 0.2069, 0.0278, 0.8371], ["O", 0.345, 0.1558, 0.8154], ["N", 0.812, 0.4556, 0.6922], ["Ge", 0.8334, 0.4937, 0.6541], ["O", 0.605, 0.5198, 0.7442], ["O", 0.6948, 0.936, 0.8715], ["O", 0.0254, 0.9595, 0.7124], ["O", 0.3513, 0.1953, 0.6403], ["O", 0.8225, 0.4928, 0.7688], ["N", 0.3137, 0.1293, 0.9624], ["Ge", 0.131, 0.215, 0.7657], ["Ge", 0.2652, 0.3129, 0.8608], ["O", 0.8608, 0.2912, 0.7409], ["Ge", 0.6834, 0.1475, 0.7466], ["Ge", 0.1784, 0.3599, 0.7022], ["Ge", 0.663, 0.1591, 0.6513], ["O", 0.8949, 0.5785, 0.8284], ["N", 0.8848, 0.8267, 0.8554], ["Ge", 0.4024, 0.0551, 0.9437], ["O", 0.0124, 0.9954, 0.6378], ["N", 0.2051, 0.5785, 0.9096], ["Ge", 0.6589, 0.6507, 0.6522], ["O", 0.8254, 0.8914, 0.754], ["N", 0.8083, 0.6315, 0.6405], ["La", 0.147, 0.9982, 0.6718], ["O", 0.7821, 0.4753, 0.9118], ["O", 0.508, 0.5118, 0.9604], ["N", 0.5326, 0.3573, 0.6922], ["O", 0.9709, 0.3456, 0.9264], ["Ge", 0.4184, 0.3465, 0.6624], ["O", 0.9333, 0.443, 0.8723], ["O", 0.9872, 0.5589, 0.962], ["Ge", 0.15, 0.3947, 0.9226], ["Ge", 0.4502, 0.1885, 0.8806], ["La", 0.3344, 0.696, 0.7957], ["Ge", 0.3877, 0.3247, 0.8046], ["Ge", 0.95, 0.6293, 0.7472], ["O", 0.6457, 0.9881, 0.735], ["Ge", 0.9087, 0.3015, 0.7867], ["O", 0.0826, 0.7427, 0.8839], ["O", 0.3265, 0.7389, 0.747], ["O", 0.6502, 0.1615, 0.6879], ["Ge", 0.7251, 0.8175, 0.785], ["La", 0.6275, 0.0677, 0.8333], ["O", 0.6791, 0.3213, 0.6377], ["Ge", 0.8514, 0.1645, 0.9271], ["O", 0.671, 0.8039, 0.6395], ["O", 0.6536, 0.647, 0.6906], ["N", 0.1475, 0.0442, 0.9098], ["O", 0.798, 0.1146, 0.9611], ["Ge", 0.2881, 0.7676, 0.6598], ["O", 0.7951, 0.6421, 0.9591], ["O", 0.626, 0.2648, 0.8652], ["N", 0.3168, 0.0142, 0.8667], ["Ge", 0.249, 0.6764, 0.7141], ["O", 0.2184, 0.8546, 0.6395], ["O", 0.736, 0.9234, 0.8146], ["La", 0.5637, 0.7693, 0.723]]}, "definitions": "The barrier for holes is the channel's valence edge less the insulator's, and that for electrons is the insulator's conduction edge less the channel's. By our own rule, the glass's valence edge passes over one filled level for every 20 anions, which in oxides usually puts it 0.2 to 0.7 eV under the highest, and with nitrogen can put it further. Its conduction edge passes over up to as many empty levels that are spread over fewer than ten atoms.", "run_times": ["r²SCAN and HSE06 on the channel's crystal (4 atoms): 11 s on 16 vCPUs (Intel Xeon).", "melt, quench and vibrations of the glass with PET-MAD, 6 runs (111 atoms): 2,369 to 2,764 s each on 4 vCPUs (AMD EPYC).", "r²SCAN relaxation of the glass in the DFT code, 6 runs (111 atoms): 261 to 869 s each on 16 vCPUs (AMD EPYC, Intel Xeon).", "levels of the glass in the DFT code, once with HSE06 and twice with dielectric-dependent PBE0, 6 runs (111 atoms): 520 to 758 s each on 16 vCPUs (AMD EPYC, Intel Xeon).", "melt and quench of the insulator on the channel with PET-MAD, 10 runs (290 atoms): 1,099 to 2,039 s each on 16 vCPUs (AMD EPYC).", "r²SCAN relaxation of the stack in the DFT code, 10 runs (380 atoms): 411 to 968 s each on 16 vCPUs (AMD EPYC, Intel Xeon)."]}